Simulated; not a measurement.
{"formula": "Cd(BF4)F", "space_group": "C2/c", "property": "effective masses", "method": {"name": "r²SCAN without spin–orbit coupling or phonons, as the bare bands' conductivity masses, averaged over each edge's carriers at 300 K", "program": "The DFT code and BoltzTraP2 26.3.1", "known_error": "In our tests against HSE06 with spin–orbit coupling, r²SCAN's mean masses were 8% off for the electrons of 12 semiconductors and 13% off for the holes of nine, which were mostly too light."}, "notes": ["A carrier's mass is the harmonic mean over directions.", "The distance to the next band is the least at one k-point, among the states within 0.1 eV of the edge.", "The remaining notes are on the crystal's structure and ground state.", "The gap of a halide in r²SCAN is typically 25 to 35% too narrow, by our tests."], "values": {"electron_mass_mₑ": 0.68, "electron_masses_by_direction_mₑ": {"along c": 0.56, "normal to the bc plane": 0.7, "along b": 0.84}, "electron_density_of_states_mass_mₑ": 0.68, "effective_density_of_conduction_states_at_300_K_per_cm3": 1.4e+19, "conduction_bottom_at": "Γ", "distance_to_the_next_conduction_band_eV": 2.75, "hole_mass_mₑ": 1.9, "hole_masses_by_direction_mₑ": {"along c": 1.1, "normal to the bc plane": 1.6, "along b": 13}, "hole_density_of_states_mass_mₑ": 2.5, "effective_density_of_valence_states_at_300_K_per_cm3": 1e+20, "valence_top_at": "Γ", "distance_to_the_next_valence_band_eV": 0.27}, "structure": {"cell": {"a": 7.99, "b": 7.319, "c": 7.918, "beta": 120.42}, "sites": [["Cd", "4a", 0, 0, 0], ["B", "4e", 0, 0.4082, 0.25], ["F", "4e", 0, 0.9098, 0.25], ["F", "8f", 0.0219, 0.2977, 0.4053], ["F", "8f", 0.1642, 0.4815, 0.8158]], "relaxed_in": "r²SCAN", "starting_structure": "a calculated one from the Alexandria database"}, "ground_state": {"method": "r²SCAN", "program": "dft", "energy_above_hull_meV_per_atom": 47, "magnetic_order": "none"}, "run_times": {"this_property": ["r²SCAN single point with band energies, 5 runs (14 atoms, 63 k-points): from 7 s (bands at 78 k-points) to 24 s (bands at 320 k-points) on 16 vCPUs (AMD EPYC), summing to 66 s.", "BoltzTraP2, band interpolation and Boltzmann transport (14 atoms, 4 bands, 592 irreducible k-points): 7 s on 4 vCPUs (AMD EPYC).", "Together these used 18 vCPU-minutes."]}}